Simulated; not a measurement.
{"formula": "Mg5Ir6Sn", "space_group": "Cmmm", "property": "Bader charges", "method": {"name": "r²SCAN, with Bader's analysis of the density", "program": "our DFT code", "known_error": "In our tests on over 100 crystals, our DFT code's and VASP's mean charges of an element differed by 0.01 e in the median, and by about 0.3 e at most, in perchlorates, where our DFT code's match a calculation with all the electrons."}, "notes": ["Sites are numbered by element in the order of the structure's list, and are given only where an element's atoms differ by 0.05 e or more.", "A Bader charge is not an oxidation state: in a salt it's usually smaller, and in an alloy it also counts how the atoms share the space.", "Our own script averages the atoms' charges, and gives any maximum of the density on a bond between two like atoms of a non-metal or metalloid to those atoms.", "Electrons between the atoms, as in an electride, count as an atom's unless the density has a maximum there.", "The values leave out spin–orbit coupling."], "structure": {"cell": {"a": 4.404, "b": 13.198, "c": 6.21}, "sites": [["Mg", "2a", 0, 0, 0], ["Mg", "4i", 0, 0.3341, 0], ["Mg", "4j", 0, 0.3303, 0.5], ["Ir", "4l", 0, 0.5, 0.2488], ["Ir", "8n", 0, 0.1668, 0.2478], ["Sn", "2d", 0, 0, 0.5]], "relaxed_in": "r²SCAN", "starting_structure": "a calculated one from the Alexandria database"}, "values": {"mean_charges_e": {"Mg": 1.62, "Ir": -1.51, "Sn": 0.93}, "charges_of_unlike_sites_e": {"Ir1": -1.44, "Ir2": -1.54}, "mean_basin_volumes_Å3": {"Mg": 4.8, "Ir": 23.8, "Sn": 13.9}}, "ground_state": {"method": "r²SCAN", "program": "our DFT code", "energy_above_hull_meV_per_atom": 39, "magnetic_order": "none"}, "notes_on_the_results": {"notes": ["The remaining notes are on the crystal's structure and ground state.", "Spin–orbit coupling takes the ground state's density of states at the Fermi level from 0.36 to 0.46 per eV per atom."]}, "run_times": {"this_property": ["Our DFT code, r²SCAN single point with Bader charges (12 atoms, 480 k-points): 34 s on 4 vCPUs (AMD EPYC)."]}}